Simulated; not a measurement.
{"formula": "Bi2Se2IBr", "space_group": "P3m1", "property": "spin–orbit splittings at the band edges", "method": {"name": "r²SCAN with spin–orbit coupling", "program": "dft", "known_error": "In our tests on 11 semiconductors with no atom heavier than tellurium, r²SCAN's split-off energies were typically 5% under the measured ones (in Carrier and Wei, arXiv:cond-mat/0403409), while its gaps are usually too narrow, and its spin splittings have had only one test against measurement (Sakano et al., arXiv:1205.3005)."}, "notes": ["The bands, and so the gap, were made self-consistent with spin–orbit coupling, with no atom moved.", "Coordinates of k are in the reciprocal axes of the conventional cell.", "The remaining notes are on the crystal's structure and ground state.", "The ground state's two gaps alone don't show whether spin–orbit coupling has inverted the bands.", "Without spin–orbit coupling, the gap in r²SCAN+rVV10 of a compound of Pb, Bi or Po can be far wider than the real one, as it is in PbTe and Bi₂Te₃.", "With spin–orbit coupling a gap in r²SCAN+rVV10 is usually too narrow, unless the bands are inverted, so it needn't be nearer the real one than the gap without."], "caution": "Some of these results are doubtful; see the notes after them.", "structure": {"cell": {"a": 4.17, "c": 13.2}, "sites": [["Bi", "1a", 0, 0, 0], ["Bi", "1b", "1/3", "2/3", 0.4814], ["Se", "1a", 0, 0, 0.3667], ["Se", "1b", "1/3", "2/3", 0.8845], ["I", "1c", "2/3", "1/3", 0.6459], ["Br", "1c", "2/3", "1/3", 0.1438]], "relaxed_in": "r²SCAN+rVV10", "starting_structure": "a calculated one from the Open Quantum Materials Database"}, "values": {"r²SCAN_gap_without_the_coupling_eV": 1.46, "r²SCAN_gap_with_the_coupling_eV": 0.65, "valence_top_at": "near k = (0.04, 0.04, 0)", "conduction_bottom_at": "near k = (0.04, 0, 0)", "valence_spin_splitting_meV": 110, "conduction_spin_splitting_meV": 260, "conduction_spin_splitting_coefficient_α_eV_Å": 2.1}, "ground_state": {"method": "r²SCAN+rVV10", "program": "dft", "energy_above_hull_meV_per_atom": 10, "magnetic_order": "none"}, "notes_on_the_results": {"notes": ["In so narrow a gap the coupling may have inverted the bands, which this calculation doesn't check.", "Without the coupling, neither edge is a threefold level that lies clear of the other bands, so no split-off energy is given.", "Spins at the valence edge: the band's two branches lie 110 meV apart. The edge lies 0.126 Å⁻¹ from Γ, where time reversal makes them meet, and 122 meV higher than the band there. That is more than the splitting, so the edge has been moved by something else, and no linear coefficient describes it. Close to Γ the band's branches part by 2αk, with α of 0.93 eV Å across [0 0 1] and next to nothing along it, which doesn't count as the edge's.", "Spins at the conduction edge: the band's two branches lie 264 meV apart. The edge lies 0.073 Å⁻¹ from Γ, where time reversal makes them meet, and 81 meV lower than the band there. Near Γ they part by 2αk, with a linear coefficient α of 2.09 eV Å across [0 0 1] and next to nothing along it. The spins circle round the point at right angles to k, in Rashba's pattern. Their component along any one axis makes up at most 50% of their squared length, with each direction of k weighted by its splitting squared. Rashba's pattern makes up 100% of the spins' squared length, with the same weights."]}, "run_times": {"this_property": ["r²SCAN single point, 2 runs (6 atoms): 16 s (72 k-points) and 23 s (225 k-points) on 4 vCPUs (Intel Xeon).", "r²SCAN single point with band energies, 2 runs (6 atoms, 72 k-points): 17 s (bands at 19 k-points) and 23 s (bands at 58 k-points) on 4 vCPUs (Intel Xeon).", "r²SCAN+SOC single point with band energies (6 atoms, 72 k-points, with a search for the band edges over many further k-points): 34 s on 16 vCPUs (Intel Xeon).", "Together these used 14 vCPU-minutes."]}}